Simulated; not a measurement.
{"series": "Al in place of Ni at the grain boundaries of NiSi (MnP type)", "what_changes": "the boundary", "about": "These values are gathered from the members' own records, and the series may have further members that aren't given here. A pair of members is compared in the methods that have both. The methods disagree on it if two put it in opposite orders, each by more than any stated margin, and it's otherwise too close to tell if one is within that margin. Signs are counted likewise. A percentage is null where the mean size is within the margin. Agreement between methods doesn't show that they're right.", "quantities": [{"quantity": "segregation energy, in eV: the guest's lowest form at the boundary less its lowest in the bulk, so negative where it's bound", "methods_and_checks": ["r²SCAN relaxations, from a learned potential's search, with the other methods as single points on those structures, scaled to their own lattices. They're at 0 K, with one guest in a small periodic cell. A guest is kept to its named sort of site, in the bulk too, though it may prefer another. In our tests on 6 cases in conducting compounds, twice the area moved the lowest segregation energy by 0.03 eV on average (3% of the mean size, and at most 0.05 eV), and the change in the work of separation by 0.02 eV on average (2% of the mean size, and at most 0.03 eV). Harder searches on other potentials found a form over 0.05 eV lower, in the bulk or at the boundary, in 1 of 20 random cases, and on the faces in 1 of 20. The wider cells were of NiAl, RuAl and TiN, the searches were in those, ZrN and TaN, and neither had a silicide or an antisite. Too few measurements could be compared to pass or fail our segregation energies in conducting compounds. Against the only one, a loosely measured free energy in NiAl, r²SCAN bound the guest too strongly, by 438% of the measured size."], "members": [{"member": "(011) twin boundary", "r²SCAN": -0.68, "PBEsol": -0.67, "RPBE": -0.58}, {"member": "(101) twin boundary", "r²SCAN": -1.74, "PBEsol": -1.71, "RPBE": -1.46}, {"member": "(110) twin boundary", "r²SCAN": -0.66, "PBEsol": -0.64, "RPBE": -0.58}, {"member": "(111) twin boundary", "r²SCAN": -1.33, "PBEsol": -1.4, "RPBE": -1.16}], "agreement": {"margin": 0.05, "all methods": {"on_each_member's_sign": {"agree": 4, "disagree": 0}, "on_each_pair's_order": {"agree": 5, "disagree": 0, "too_close_to_tell": 1}}, "PBEsol against r²SCAN": {"on_each_member's_sign": {"agree": 4, "disagree": 0}, "on_each_pair's_order": {"agree": 5, "disagree": 0, "too_close_to_tell": 1}, "mean_difference": -0.0025, "mean_absolute_difference_as_percent_of_the_mean_size": 2.9, "mean_absolute_difference_in_changes_between_members_as_percent_of_their_mean_size": 8.0}, "RPBE against r²SCAN": {"on_each_member's_sign": {"agree": 4, "disagree": 0}, "on_each_pair's_order": {"agree": 5, "disagree": 0, "too_close_to_tell": 1}, "mean_difference": 0.158, "mean_absolute_difference_as_percent_of_the_mean_size": 14.3, "mean_absolute_difference_in_changes_between_members_as_percent_of_their_mean_size": 17.2}}}, {"quantity": "change in the ideal work of separation, in eV for each guest, when the boundary is parted into two free faces, with the guest in its lowest form on or just under either face", "methods_and_checks": ["r²SCAN relaxations, from a learned potential's search, with the other methods as single points on those structures, scaled to their own lattices. They're at 0 K, with one guest in a small periodic cell. A guest is kept to its named sort of site, in the bulk too, though it may prefer another. In our tests on 6 cases in conducting compounds, twice the area moved the lowest segregation energy by 0.03 eV on average (3% of the mean size, and at most 0.05 eV), and the change in the work of separation by 0.02 eV on average (2% of the mean size, and at most 0.03 eV). Harder searches on other potentials found a form over 0.05 eV lower, in the bulk or at the boundary, in 1 of 20 random cases, and on the faces in 1 of 20. The wider cells were of NiAl, RuAl and TiN, the searches were in those, ZrN and TaN, and neither had a silicide or an antisite. Too few measurements could be compared to pass or fail our changes to cohesion in conducting compounds. r²SCAN had the right sign for 0 of 2 guests that mechanical tests find to strengthen NiAl's boundaries, or for 2 of 2 with the guest left where the cut finds it. No other compound was checked."], "members": [{"member": "(011) twin boundary", "r²SCAN": -0.75, "PBEsol": -0.86, "RPBE": -0.61}, {"member": "(101) twin boundary", "note": "A form that counts on the faces moves three or more of the host's atoms by over 0.6 Å in this narrow cell, so its energy may depend on the coverage. So its faces are metastable, and the value of a guest that disturbs them is unsure by up to about 1.3 eV.", "r²SCAN": -0.57, "PBEsol": -0.64, "RPBE": -0.5}, {"member": "(110) twin boundary", "note": "Relaxed again without the guest, the host of the lowest form on the faces ends in another form, 0.30 eV below the clean parted cell in r²SCAN. The guest's energies there count from that host. If it takes that form only once the guest has gone, they're too high by as much. A form on the faces that relaxed about 0.2 eV lower isn't counted, since in it the guest or a host's atom moved to the other element's site. So its faces are metastable, and the value of a guest that disturbs them is unsure by up to about 0.3 eV.", "r²SCAN": -1.71, "PBEsol": -1.77, "RPBE": -1.43}, {"member": "(111) twin boundary", "r²SCAN": -1.26, "PBEsol": -1.18, "RPBE": -0.99}], "agreement": {"margin": 0.05, "all methods": {"on_each_member's_sign": {"agree": 4, "disagree": 0}, "on_each_pair's_order": {"agree": 6, "disagree": 0}}, "PBEsol against r²SCAN": {"on_each_member's_sign": {"agree": 4, "disagree": 0}, "on_each_pair's_order": {"agree": 6, "disagree": 0}, "mean_difference": -0.04, "mean_absolute_difference_as_percent_of_the_mean_size": 7.5, "mean_absolute_difference_in_changes_between_members_as_percent_of_their_mean_size": 14.8}, "RPBE against r²SCAN": {"on_each_member's_sign": {"agree": 4, "disagree": 0}, "on_each_pair's_order": {"agree": 6, "disagree": 0}, "mean_difference": 0.19, "mean_absolute_difference_as_percent_of_the_mean_size": 17.7, "mean_absolute_difference_in_changes_between_members_as_percent_of_their_mean_size": 19.3}}}]}